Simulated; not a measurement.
{"formula": "SrCa2P2", "space_group": "P-3m1", "property": "point defect", "of": {"defect": "S on P's site"}, "method": {"name": "r²SCAN+rVV10 supercell at one k-point, searched from several starting structures in PBEsol, corrected for its size, and set against HSE06's band edges", "program": "VASP 6.6.1, with our DFT code for the band edges and the permittivity, and pydefect 0.10.1 for the correction"}, "notes": ["Charges from +1 to −1 were calculated, in a supercell of 50 atoms whose images lie 11.0 Å apart. There, at one mean-value k-point, away from Γ, VASP relaxed ten defect structures with PBEsol, and then, with r²SCAN+rVV10, the best at each charge that the defect held. A relaxation stops, often at its first step in the second functional, once it is predicted to gain under 4 meV more in the first or 8 meV in the second, and that gain is counted. One that runs out of steps may have up to 50 meV left. The size correction (after Kumagai and Oba) uses a static permittivity of 12.0 to 14.9 by axis.", "Only the nearest neighbours are listed, so longer bonds may be left out.", "The remaining notes are on the crystal's structure and ground state.", "The gap in r²SCAN+rVV10 is typically 20 to 30% too narrow, by our tests."], "caution": "Some of these results are doubtful; see the notes after them.", "structure": {"cell": {"a": 4.689, "c": 7.435}, "sites": [["Sr", "1a", 0, 0, 0], ["Ca", "2d", "1/3", "2/3", 0.3532], ["P", "2d", "1/3", "2/3", 0.7555]], "relaxed_in": "r²SCAN+rVV10", "starting_structure": "a calculated one from the Alexandria database"}, "values": {"host_band_gap_eV": 2.32, "stable_charges": [1, 0], "transition_levels": [{"charges": "+1/0", "above_valence_band_eV": 2.26, "below_conduction_band_eV": 0.06, "kind": "shallow donor"}], "formation_energy_with_fermi_level_at_valence_band_top_eV": {"+1": -1.24, "0": 1.02}, "formation_energy_with_fermi_level_in_mid_gap_eV": -0.08, "growth_for_these_energies": {"favours_the_defect": "most", "chemical_potentials_from_elements_at_0_K_eV": {"S": -4.98, "P": -3.33}, "in_equilibrium_with": ["elemental Sr", "solid Ca₅P₃ (structure by analogy)", "solid SrS from the Materials Project"]}}, "ground_state": {"method": "r²SCAN+rVV10", "program": "our DFT code", "energy_above_hull_meV_per_atom": 0, "magnetic_order": "none"}, "notes_on_the_results": {"notes": ["Aligned by the mean electrostatic potential, HSE06's valence-band top lies 0.24 eV below r²SCAN+rVV10's, and its conduction-band bottom 0.15 eV above r²SCAN+rVV10's, whose gap is 1.93 eV with the supercell's settings. Unless it is said below, a deep level stays put while those edges move, so its depth changes by that edge's shift.", "The level (+1/0) is shallow: no deeper state of its electron was found by a search that began in PBEsol, and a hydrogen-like model with a calculated band mass of 0.75 free-electron masses binds it by roughly 0.061 eV.", "At a charge of +1, it has 4 Ca at 2.81 to 2.95 Å and 3 Sr at 3.43 Å, where P had 4 Ca at 2.83 to 2.99 Å and 3 Sr at 3.26 Å.", "At a charge of −1 the extra electrons spread widely from each of the search's usual starting structures that settled in PBEsol, whose conduction band lies too low. So four distorted starting structures were relaxed again at a k-point where that band lies 0.22 eV higher. None gave a settled structure with those electrons localised in the gap. A DX centre isn't ruled out.", "With the Fermi level less than 1.24 eV above the valence-band top its energy is below zero, so it would form until it had pushed the Fermi level back."], "on_the_method": {"known_error": "Twenty donors' levels were 0.15 eV from measured ones on average, but the seven deeper than 0.1 eV were 0.4 off and the worst 1.4; formation energies were 0.5 eV off for Schottky and Frenkel pairs, nearly all in halides, and a like calculation of neutral oxygen vacancies was 0.8 eV off."}}, "run_times": {"this_property": ["Our DFT code, r²SCAN single point, 2 runs (5 atoms): 5 s (75 k-points) and 7 s (320 k-points) on 4 vCPUs (AMD EPYC).", "Our DFT code, r²SCAN single point with band energies, 2 runs (5 atoms, 75 k-points): 5 s (bands at 21 k-points) and 9 s (bands at 68 k-points) on 4 vCPUs (AMD EPYC).", "Our DFT code, HSE06 single point with band energies (5 atoms, 75 k-points, bands at 4 k-points): 29 s on 16 vCPUs (AMD EPYC).", "Our DFT code, r²SCAN single point with band energies (5 atoms, 144 k-points, bands at 4 k-points): 7 s on 4 vCPUs (AMD EPYC).", "Our DFT code, r²SCAN DFPT Γ-point phonons, permittivity and Born charges with their ground state (5 atoms, 144 k-points, further k-points of its own for the field's response): 12 s on 16 vCPUs (AMD EPYC).", "pydefect, finite-size charge corrections, 9 runs: 2 s each on 4 vCPUs (AMD EPYC), summing to 18 s.", "Its runs, timed or not, include those on the perfect crystal, and any on an element, but not those behind its hull of competing phases."]}}